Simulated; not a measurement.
{"formula": "WFe3Pt12", "space_group": "P4/mmm", "property": "orbital make-up of the electronic states", "method": {"name": "r²SCAN, with Löwdin's projections of the states", "program": "our DFT code", "known_error": "In our tests on 61 crystals, our DFT code and VASP agreed within 0.05 eV on a centre and 1 point on a share nine times in ten, but another choice of orbitals often changes a share by 10 to 60% of itself, and typically moves a centre by 0.1 eV, or by 0.3 for an early metal's d and 0.7 for a metal's p."}, "notes": ["Our DFT code projects the states on free atoms' orbitals, made orthogonal by Löwdin's method, and our own script averages over energy, so counts and shares are approximate.", "A shell's centre is the mean energy of the middle 80% of its filled states, over all its element's atoms, and its marks are the means around their 10% and 90% points. Its count includes its share of the bonds, so a formally empty shell has one too.", "Energies are from the Fermi level, and states are counted down to −12 eV, or −17 for W 5d. A shell may have gaps between its marks, so its centre is a mean and needn't be a level. Weight in a distant band can pull a mark far out, and the centre too.", "Densities of states are of both spins, and are converged to about 5%, except beside narrow peaks and in dips. Those at the Fermi level are averaged over about 0.1 eV, so beside a steep edge they take in its tail.", "The rest of the states lies in shells that aren't named, such as most elements' outer s, or in no orbital, as between the atoms. Most metals' empty p shells aren't projected on, so their neighbours' counts and shares take in part of that weight.", "These states are calculated without spin–orbit coupling, which would split Pt 5d and W 5d.", "The remaining notes are on the crystal's structure and ground state.", "r²SCAN puts the magnetic metals Cr, Fe and Co too low in energy beside many of their compounds, so one that has been made can seem unstable, most of all where that element is among its competing phases.", "r²SCAN can give a metal moments that are too large, or that the real one lacks, and can choose the wrong order."], "structure": {"cell": {"a": 3.9, "c": 15.61}, "sites": [["W", "1a", 0, 0, 0], ["Fe", "1b", 0, 0, 0.5], ["Fe", "2g", 0, 0, 0.2576], ["Pt", "1c", 0.5, 0.5, 0], ["Pt", "1d", 0.5, 0.5, 0.5], ["Pt", "2h", 0.5, 0.5, 0.2503], ["Pt", "4i", 0, 0.5, 0.1239], ["Pt", "4i", 0, 0.5, 0.3758]], "relaxed_in": "r²SCAN", "starting_structure": "a calculated one from the Alexandria database"}, "values": {"filled_shells": {"W 5d": {"electrons_per_atom": 4.8, "centre_eV": -4.2, "lower_mark_eV": -7.2, "upper_mark_eV": -0.8}, "Fe 3d": {"electrons_per_atom": 6.3, "centre_eV": -4.22, "lower_mark_eV": -6.2, "upper_mark_eV": -1.4}, "Pt 5d": {"electrons_per_atom": 9.0, "centre_eV": -3.87, "lower_mark_eV": -6.5, "upper_mark_eV": -1.2}}, "states_at_the_fermi_level_per_eV_per_atom": 0.63, "mean_states_per_eV_per_atom_in_ranges_from_the_fermi_level": {"−1.5 to 0 eV": 0.76, "−0.3 to 0 eV": 0.66, "0 to 0.3 eV": 0.7, "0 to 1.5 eV": 0.95}, "shares_at_the_fermi_level_percent": {"Pt 5d": 63, "Fe 3d": 17, "W 5d": 14, "the rest": 5}, "states_at_the_fermi_level_per_eV_per_atom_of_its_element": {"W 5d": 1.46, "Fe 3d": 0.58, "Pt 5d": 0.53}}, "ground_state": {"method": "r²SCAN", "program": "our DFT code", "energy_above_hull_meV_per_atom": 17, "magnetic_order": "antiferromagnetic"}, "notes_on_the_results": {"notes": ["Within 1.5 eV of the Fermi level the density of states, per eV and atom and averaged over about 0.1 eV, is highest (1.63) at +0.75 eV. It stays above half of that from +0.28 to +1.08 eV. Within 1.5 eV of the Fermi level it is lowest (0.53) at the upper end of that range."]}, "run_times": {"this_property": ["Our DFT code, r²SCAN single point with density of states (32 atoms, 135 k-points, 765-point k-mesh for the density of states, spin-polarised): 4.5 min on 16 vCPUs (Intel Xeon)."]}}